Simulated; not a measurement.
{"material": "amorphous SiO₂/largely crystalline HfO₂ with an oxide layer of 50% Mg and 50% U", "family": "dipole layers between amorphous silica and largely crystalline hafnia", "design": {"dopant": "U", "codopant": "Mg", "share": 50}, "added_cations_1e14_per_cm2": {"Mg": 3.63, "U": 3.63}, "method": "Learned potentials made this structure. NEP89 quenched the two films, and PET-MAD relaxed them, and then, with every mass set to 25 u, melted the middle of the stack at 5000 K, held it at 3200 K for 4.5 ps, cooled it to 1400 K in 9 ps and then to 100 K, and relaxed it. r²SCAN at 500 eV (PAW, Γ point, dipole correction) then relaxed it for up to 12 steps, towards 0.12 eV/Å. Atoms tagged 0 stayed where the potentials put them, and those tagged 2 moved as one body. The undoped stacks' and crystalline oxides' values were calculated beforehand in the DFT code, with the same PAW files. A threshold shift is the vacuum step of a blank, which is the same stack with a layer of HfO₂, less this stack's.", "check_against_measurements": "This method missed its check: for six elements, differences between mean shifts were 0.32 V off, where 0.25 was allowed and predicting no change gives 0.44. That supports a large change's direction, and not its size. The other quantities are unchecked. No measured shift was compared for U.", "limits": "There is no silicon channel, gate metal or fixed charge, and the layer was put at the interface by hand. The potentials have no explicit long-range electrostatics. PET-MAD's energies favour large dipoles more than r²SCAN's do, so it probably exaggerates differences between layers. The slab's free faces can set its gap. The melt's height is fixed by an assumed volume for each oxide, which the added thickness mostly repeats.", "note": "This is one small glass. Its step scatters from glass to glass by 0.6 to 1.2 V, depending on the layer, so only the mean of many is a prediction. A state's shares are as the DFT code divides it among the atoms, and another division would give other shares.", "zero_of_the_shifts": "The blank only adds HfO₂ to HfO₂, which should shift nothing, yet its vacuum step lies 0.26 ± 0.05 V from that of the stack with no layer, for an unknown cause. So the zero of these shifts is unsure by about that much, and those from the blank were mostly more negative than the measured ones.", "threshold_shift_of_all_cells_V": {"mean": -0.366, "standard_error": 0.068, "cells": 126, "mean_from_the_stack_with_no_layer": -0.092}, "r2SCAN": {"vacuum_step_hafnia_less_silica_eV": -0.319, "slab_gap_eV": 1.418, "highest_filled_state_shares": {"O": 0.94, "Si": 0.0, "Hf": 0.04, "Mg": 0.02, "U": 0.0}, "lowest_empty_state_shares": {"O": 0.1, "Si": 0.0, "Hf": 0.0, "Mg": 0.0, "U": 0.9}, "threshold_shift_V": -1.046, "largest_force_left_eV_per_angstrom": 0.089, "dopants": {"Mg": {"effective_coordination_number": 3.94, "oxygen_bond_angstrom": 2.015, "share_of_its_oxygens_on_Si": 0.06, "share_of_its_oxygens_on_Hf": 0.94}, "U": {"effective_coordination_number": 4.16, "oxygen_bond_angstrom": 1.985, "share_of_its_oxygens_on_Si": 0.18, "share_of_its_oxygens_on_Hf": 0.47}}, "Si_O_Si_bridges": 44, "oxygens_on_one_Si": 8, "O_O_bonds": 0}, "structure_from_the_learned_potentials": {"cell_angstrom": [10.5, 10.5, 30.0], "elements": "O O O O O Si Si O Si Si Si Si O O O O O O Si O O O Si O Si Si O Si Si O O O O O O Si O O O O Si O O O O Si Si Si O O O Si Si Si O O O O O O O Si O O O Si O O Si Si O O Hf O O O Hf Hf O O O O Hf O O Hf O O Hf O Hf O O O Hf O O O O O Hf Hf O O O O O O O Hf O O O O O O O Hf Hf Hf Hf O O O O O Hf O O Hf Hf O O Hf Hf O O Hf Hf O Hf Hf O O O O O O O O O O O O O Mg Mg O O U O O U Mg Mg U U O", "tags": "000111011101001011000011101100111010001100010100101011000010011110001111122112112121112111222211122221122222211211121122211122222212112112111221111111111111111111111111", "positions_angstrom": [[0.65, 7.372, 8.95], [7.923, 1.244, 9.178], [8.606, 9.774, 6.165], [10.135, 6.859, 16.297], [3.336, 9.278, 10.284], [7.264, 7.3, 10.226], [7.054, 9.508, 6.608], [5.884, 8.164, 10.433], [7.885, 2.876, 9.559], [6.16, 4.696, 11.13], [3.577, 5.791, 7.54], [4.548, 8.689, 11.271], [9.646, 9.429, 8.473], [1.666, 3.479, 5.613], [8.771, 7.963, 10.442], [0.365, 2.667, 7.712], [8.405, 2.879, 13.913], [2.061, 5.226, 11.567], [6.63, 6.561, 7.343], [2.725, 1.775, 7.235], [2.504, 6.864, 6.941], [7.392, 6.573, 8.788], [2.909, 2.164, 11.758], [2.146, 0.742, 11.584], [7.689, 2.758, 12.466], [6.426, 0.661, 8.916], [5.562, 0.619, 10.24], [8.209, 0.408, 17.111], [10.016, 9.482, 6.905], [9.395, 3.806, 5.841], [8.602, 2.947, 11.074], [7.15, 6.019, 11.231], [6.286, 5.849, 18.225], [0.58, 0.2, 6.722], [6.975, 1.294, 12.388], [1.262, 1.297, 7.725], [8.175, 3.65, 8.154], [7.003, 2.709, 5.914], [3.723, 1.289, 16.781], [2.988, 3.111, 10.412], [0.353, 3.848, 6.565], [1.536, 0.612, 9.153], [5.041, 6.431, 7.632], [4.428, 1.891, 12.237], [3.737, 4.37, 6.795], [2.168, 4.572, 13.093], [5.783, 1.675, 6.224], [3.136, 2.977, 6.23], [6.917, 10.09, 17.608], [4.432, 2.27, 5.497], [3.243, 1.743, 20.81], [7.929, 3.869, 6.567], [3.127, 4.754, 10.425], [1.967, 10.173, 10.389], [6.676, 9.743, 8.181], [6.801, 7.912, 6.438], [5.627, 1.62, 7.858], [6.175, 0.134, 5.782], [3.857, 7.607, 12.235], [0.434, 5.36, 7.182], [0.163, 8.031, 6.488], [10.145, 8.452, 9.674], [0.652, 9.225, 10.742], [6.469, 3.629, 9.927], [5.051, 9.842, 12.321], [0.928, 6.899, 7.394], [2.892, 5.455, 8.972], [7.207, 5.324, 6.457], [5.54, 0.8, 11.853], [7.803, 2.927, 15.455], [2.125, 2.955, 12.906], [6.075, 6.6, 13.705], [1.692, 0.615, 20.047], [1.591, 0.161, 22.491], [10.335, 8.266, 24.501], [6.998, 1.613, 20.869], [10.397, 8.466, 17.583], [3.338, 1.578, 22.974], [3.368, 6.728, 20.872], [3.347, 4.231, 16.374], [6.84, 0.208, 24.445], [2.506, 7.171, 14.669], [10.336, 6.826, 22.977], [9.405, 9.968, 16.745], [7.036, 6.554, 20.85], [9.99, 3.066, 18.282], [5.087, 7.941, 22.687], [7.354, 9.324, 20.497], [1.734, 7.698, 20.325], [6.026, 4.096, 20.435], [5.088, 9.414, 24.076], [8.598, 5.412, 22.491], [3.337, 0.209, 24.447], [8.584, 7.938, 22.689], [2.291, 2.623, 16.898], [3.87, 5.03, 18.775], [8.477, 7.675, 18.256], [6.834, 8.267, 24.503], [5.087, 2.692, 22.684], [6.839, 5.457, 24.446], [5.088, 4.164, 24.074], [2.545, 10.167, 16.395], [2.736, 9.389, 20.483], [10.34, 5.458, 24.451], [3.338, 5.459, 24.448], [3.338, 8.268, 24.501], [8.599, 0.161, 22.491], [1.59, 5.411, 22.492], [10.34, 0.206, 24.448], [10.222, 5.111, 15.587], [9.256, 4.167, 19.559], [8.588, 2.69, 22.689], [0.809, 4.336, 17.175], [10.359, 7.006, 20.887], [1.35, 1.338, 15.858], [1.587, 7.939, 22.69], [1.473, 7.214, 18.435], [8.568, 7.778, 20.194], [3.336, 6.829, 22.976], [6.835, 6.828, 22.977], [1.588, 9.414, 24.076], [10.478, 7.274, 13.058], [5.452, 2.717, 18.183], [6.485, 3.784, 15.694], [5.092, 0.165, 22.49], [10.34, 3.017, 24.498], [8.588, 9.413, 24.076], [6.836, 3.018, 24.5], [1.59, 2.689, 22.687], [1.59, 4.163, 24.076], [8.565, 0.395, 20.335], [3.34, 3.017, 24.5], [1.097, 8.83, 15.963], [5.138, 5.843, 20.076], [6.837, 1.58, 22.975], [10.365, 1.31, 20.801], [7.613, 1.394, 15.961], [8.591, 4.163, 24.075], [5.165, 2.222, 20.117], [9.987, 9.347, 19.694], [5.214, 4.454, 17.146], [10.339, 1.576, 22.974], [5.089, 5.414, 22.49], [5.188, 7.951, 19.176], [8.6, 5.762, 14.388], [8.713, 1.372, 18.398], [9.609, 9.244, 14.144], [1.35, 2.279, 18.705], [5.026, 0.404, 19.399], [7.014, 7.949, 15.76], [6.538, 3.904, 12.48], [4.778, 6.423, 16.26], [4.643, 5.15, 10.893], [2.454, 9.862, 14.141], [7.474, 8.801, 12.834], [5.352, 0.754, 17.552], [4.914, 9.457, 20.622], [9.031, 3.55, 16.377], [3.627, 5.0, 13.612], [0.972, 8.73, 13.81], [1.617, 10.116, 18.189], [4.411, 9.136, 16.63], [4.306, 6.893, 14.249], [7.891, 4.532, 20.813], [2.391, 5.636, 17.621], [8.212, 7.49, 13.762], [6.076, 7.949, 17.419], [0.974, 4.889, 14.114]]}, "structure_after_r2SCAN": {"cell_angstrom": [10.5, 10.5, 30.0], "elements": "O O O O O Si Si O Si Si Si Si O O O O O O Si O O O Si O Si Si O Si Si O O O O O O Si O O O O Si O O O O Si Si Si O O O Si Si Si O O O O O O O Si O O O Si O O Si Si O O Hf O O O Hf Hf O O O O Hf O O Hf O O Hf O Hf O O O Hf O O O O O Hf Hf O O O O O O O Hf O O O O O O O Hf Hf Hf Hf O O O O O Hf O O Hf Hf O O Hf Hf O O Hf Hf O Hf Hf O O O O O O O O O O O O O Mg Mg O O U O O U Mg Mg U U O", "tags": "000111011101001011000011101100111010001100010100101011000010011110001111122112112121112111222211122221122222211211121122211122222212112112111221111111111111111111111111", "positions_angstrom": [[0.65, 7.372, 8.95], [7.923, 1.244, 9.178], [8.606, 9.774, 6.165], [10.298, 6.958, 16.244], [3.371, 9.348, 10.269], [7.278, 7.293, 10.227], [7.054, 9.508, 6.608], [5.88, 8.129, 10.426], [7.892, 2.874, 9.555], [6.189, 4.693, 11.129], [3.577, 5.791, 7.54], [4.549, 8.687, 11.252], [9.646, 9.429, 8.473], [1.666, 3.479, 5.613], [8.792, 7.945, 10.421], [0.365, 2.667, 7.712], [8.515, 2.905, 13.853], [2.114, 5.231, 11.562], [6.63, 6.561, 7.343], [2.725, 1.775, 7.235], [2.504, 6.864, 6.941], [7.392, 6.573, 8.788], [2.98, 2.176, 11.785], [2.156, 0.782, 11.595], [7.741, 2.759, 12.443], [6.426, 0.661, 8.916], [5.585, 0.613, 10.25], [8.345, 0.494, 17.042], [10.016, 9.482, 6.905], [9.395, 3.806, 5.841], [8.634, 2.957, 11.044], [7.198, 6.005, 11.226], [6.489, 5.962, 18.089], [0.58, 0.2, 6.722], [7.037, 1.285, 12.383], [1.262, 1.297, 7.725], [8.175, 3.65, 8.154], [7.003, 2.709, 5.914], [3.802, 1.303, 16.941], [3.059, 3.108, 10.426], [0.353, 3.848, 6.565], [1.536, 0.612, 9.153], [5.041, 6.431, 7.632], [4.482, 1.833, 12.264], [3.737, 4.37, 6.795], [2.29, 4.639, 13.102], [5.783, 1.675, 6.224], [3.136, 2.977, 6.23], [7.059, 10.129, 17.494], [4.432, 2.27, 5.497], [3.423, 1.899, 20.681], [7.929, 3.869, 6.567], [3.17, 4.756, 10.422], [1.984, 10.207, 10.401], [6.676, 9.743, 8.181], [6.801, 7.912, 6.438], [5.627, 1.62, 7.858], [6.175, 0.134, 5.782], [3.758, 7.644, 12.182], [0.434, 5.36, 7.182], [0.163, 8.031, 6.488], [10.162, 8.461, 9.676], [0.677, 9.24, 10.737], [6.476, 3.62, 9.923], [5.141, 9.788, 12.319], [0.928, 6.899, 7.394], [2.892, 5.455, 8.972], [7.207, 5.324, 6.457], [5.604, 0.764, 11.866], [7.919, 2.996, 15.392], [2.289, 3.015, 12.953], [6.083, 6.892, 13.551], [1.902, 0.744, 19.944], [1.81, 0.322, 22.394], [10.554, 8.428, 24.404], [7.224, 1.794, 20.782], [10.572, 8.603, 17.532], [3.557, 1.739, 22.877], [3.588, 6.878, 20.771], [3.506, 4.235, 16.325], [7.058, 0.369, 24.348], [2.511, 7.121, 14.731], [10.555, 6.988, 22.88], [9.586, 10.115, 16.685], [7.235, 6.689, 20.742], [10.117, 3.148, 18.223], [5.306, 8.102, 22.59], [7.529, 9.468, 20.446], [1.951, 7.832, 20.229], [6.223, 4.243, 20.314], [5.306, 9.575, 23.978], [8.817, 5.574, 22.394], [3.556, 0.37, 24.35], [8.803, 8.1, 22.592], [2.381, 2.638, 16.692], [4.071, 5.181, 18.676], [8.625, 7.81, 18.185], [7.052, 8.428, 24.406], [5.306, 2.853, 22.586], [7.058, 5.618, 24.349], [5.306, 4.325, 23.977], [2.778, 10.175, 16.3], [2.937, 9.534, 20.361], [10.559, 5.619, 24.354], [3.556, 5.62, 24.352], [3.557, 8.43, 24.404], [8.817, 0.322, 22.394], [1.809, 5.572, 22.394], [10.558, 0.368, 24.352], [10.317, 5.215, 15.55], [9.457, 4.276, 19.504], [8.807, 2.851, 22.592], [0.941, 4.373, 17.077], [10.563, 7.186, 20.792], [1.673, 1.281, 15.549], [1.806, 8.1, 22.593], [1.638, 7.282, 18.362], [8.756, 7.926, 20.132], [3.555, 6.99, 22.879], [7.054, 6.989, 22.88], [1.807, 9.575, 23.979], [10.563, 7.299, 12.994], [5.684, 2.836, 18.088], [6.599, 3.854, 15.578], [5.311, 0.326, 22.393], [10.558, 3.178, 24.401], [8.807, 9.574, 23.979], [7.055, 3.179, 24.403], [1.809, 2.851, 22.59], [1.809, 4.324, 23.979], [8.756, 0.534, 20.272], [3.559, 3.178, 24.403], [1.196, 8.966, 15.842], [5.334, 5.988, 19.992], [7.056, 1.741, 22.878], [10.573, 1.457, 20.686], [7.696, 1.468, 15.908], [8.81, 4.324, 23.978], [5.373, 2.365, 20.036], [10.128, 9.497, 19.583], [5.362, 4.532, 17.051], [10.558, 1.737, 22.877], [5.308, 5.575, 22.392], [5.412, 8.069, 19.054], [8.661, 5.809, 14.355], [8.811, 1.478, 18.319], [9.712, 9.191, 14.179], [1.457, 2.267, 18.497], [5.293, 0.546, 19.345], [7.3, 7.996, 15.658], [6.566, 3.884, 12.469], [5.013, 6.464, 16.095], [4.686, 5.175, 10.864], [2.745, 9.648, 14.04], [7.677, 8.852, 12.666], [5.565, 0.913, 17.498], [5.229, 9.584, 20.547], [9.14, 3.614, 16.322], [3.738, 5.158, 13.599], [1.08, 8.751, 13.786], [1.773, 10.092, 18.061], [4.598, 9.091, 16.387], [4.332, 7.094, 14.225], [8.088, 4.646, 20.756], [2.494, 5.647, 17.594], [8.311, 7.522, 13.654], [6.321, 7.983, 17.308], [1.066, 4.912, 14.098]]}, "run_times": ["melt and quench of 2 cells with the learned potential PET-MAD, 64 runs (168 atoms): 2,465 to 4,937 s each on 4 vCPUs (AMD EPYC, Intel Xeon).", "r²SCAN relaxation, 128 runs (168 atoms): 427 to 2,432 s each on 16 vCPUs (AMD EPYC, Intel Xeon).", "HSE06 single point, 4 runs (168 atoms): 837 to 1,033 s each on 16 vCPUs (AMD EPYC)."]}